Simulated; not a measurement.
{"formula": "KH", "space_group": "Fm-3m", "property": "orbital make-up of the electronic states", "method": {"name": "r²SCAN, with Löwdin's projections of the states", "program": "our DFT code", "known_error": "In our tests on 61 crystals, our DFT code and VASP agreed within 0.05 eV on a centre and 1 point on a share nine times in ten, but another choice of orbitals often changes a share by 10 to 60% of itself, and typically moves a centre by 0.1 eV, or by 0.3 for an early metal's d and 0.7 for a metal's p."}, "notes": ["Our DFT code projects the states on free atoms' orbitals, made orthogonal by Löwdin's method, and our own script averages over energy, so counts and shares are approximate.", "A shell's centre is the mean energy of the middle 80% of its filled states, over all its element's atoms, and its marks are the means around their 10% and 90% points. Its count includes its share of the bonds, so a formally empty shell has one too.", "Energies are from the valence-band top, and states are counted down to −12 eV, or −17 for K 3p. A shell may have gaps between its marks, so its centre is a mean and needn't be a level. Weight in a distant band can pull a mark far out, and the centre too.", "The shares of the highest filled and the lowest empty state are means over any states that are degenerate with them. Those within 0.3 eV can differ, since a flatter band nearby can outweigh that state.", "The remaining notes are on the crystal's structure and ground state.", "The gap in r²SCAN is typically 20 to 30% too narrow, by our tests."], "caution": "Some of these results are doubtful; see the notes after them.", "values": {"filled_shells": {"K 3p": {"electrons_per_atom": 6.0, "centre_eV": -12.86, "lower_mark_eV": -13.0, "upper_mark_eV": -12.8}, "H 1s": {"electrons_per_atom": 1.6, "centre_eV": -0.31, "lower_mark_eV": -0.9, "upper_mark_eV": -0.1}}, "shares_within_0.3_eV_of_the_valence_band_top_percent": {"H 1s": 91, "the rest": 9}, "shares_within_0.3_eV_of_the_conduction_band_bottom_percent": {"H 1s": 2, "the rest": 98}, "shares_of_the_highest_filled_state_percent": {"H 1s": 95, "the rest": 5}, "shares_of_the_lowest_empty_state_percent": {"the rest": 100}}, "structure": {"cell": {"a": 5.658}, "sites": [["K", "4a", 0, 0, 0], ["H", "4b", 0.5, 0.5, 0.5]], "relaxed_in": "r²SCAN", "starting_structure": "a measured one from the Crystallography Open Database"}, "ground_state": {"method": "r²SCAN", "program": "our DFT code", "energy_above_hull_meV_per_atom": 0, "magnetic_order": "none"}, "notes_on_the_results": {"notes": ["The highest energy at which K 3p holds most of the states is −12.74 eV, and the next band begins 10.85 eV above that.", "The rest of the states lies in shells that aren't named, such as most elements' outer s, or in no orbital, as between the atoms. At the conduction-band bottom it is so large that the named shells are a poor description. Most metals' empty p shells aren't projected on, so their neighbours' counts and shares take in part of that weight.", "The remaining notes are on the crystal's structure and ground state.", "Learned potentials relaxed some other structures of this formula and put them higher, and DFT didn't calculate them, so one may still be lower."]}, "run_times": {"this_property": ["Our DFT code, r²SCAN single point with density of states (2 atoms, 8×8×8 k-mesh, 17×17×17 k-mesh for the density of states): 2 s on 4 vCPUs (AMD EPYC)."]}}